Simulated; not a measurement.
{"formula": "YBi3O6", "space_group": "R-3", "property": "orbital make-up of the electronic states", "method": {"name": "r²SCAN, with Löwdin's projections of the states", "program": "our DFT code", "known_error": "In our tests on 61 crystals, our DFT code and VASP agreed within 0.05 eV on a centre and 1 point on a share nine times in ten, but another choice of orbitals often changes a share by 10 to 60% of itself, and typically moves a centre by 0.1 eV, or by 0.3 for an early metal's d and 0.7 for a metal's p."}, "notes": ["Our DFT code projects the states on free atoms' orbitals, made orthogonal by Löwdin's method, and our own script averages over energy, so counts and shares are approximate.", "A shell's centre is the mean energy of the middle 80% of its filled states, over all its element's atoms, and its marks are the means around their 10% and 90% points. Its count includes its share of the bonds, so a formally empty shell has one too.", "What a shell has below the lowest energy that is counted, as in the 2s bands of N, O and F, is left out, so its count can be short.", "Energies are from the valence-band top, and states are counted down to −12 eV, or −17 for Bi 6s. A shell may have gaps between its marks, so its centre is a mean and needn't be a level. Weight in a distant band can pull a mark far out, and the centre too.", "The shares of the highest filled and the lowest empty state are means over any states that are degenerate with them. Those within 0.3 eV can differ, since a flatter band nearby can outweigh that state.", "The rest of the states lies in shells that aren't named, such as most elements' outer s, or in no orbital, as between the atoms. Most metals' empty p shells aren't projected on, so their neighbours' counts and shares take in part of that weight.", "The d shell of Y is wide enough to take in part of the neighbours' states, so its weight in the filled states can be too high.", "These states are calculated without spin–orbit coupling, which would split Bi 6p.", "The remaining notes are on the crystal's structure and ground state.", "With spin–orbit coupling a gap in r²SCAN is usually too narrow, so it needn't be nearer the real one than the gap without."], "structure": {"cell": {"a": 10.379, "c": 11.126}, "sites": [["Y", "3a", 0, 0, 0], ["Y", "3b", 0, 0, 0.5], ["Bi", "18f", 0.0496, 0.2561, 0.2078], ["O", "18f", 0.0212, 0.1739, 0.8649], ["O", "18f", 0.0517, 0.2044, 0.3917]], "relaxed_in": "r²SCAN", "starting_structure": "a calculated one from the Materials Project"}, "values": {"filled_shells": {"Y 4d": {"electrons_per_atom": 1.2, "centre_eV": -2.97, "lower_mark_eV": -6.4, "upper_mark_eV": -1.0}, "Bi 6s": {"electrons_per_atom": 1.7, "centre_eV": -8.19, "lower_mark_eV": -9.9, "upper_mark_eV": -0.6}, "Bi 6p": {"electrons_per_atom": 1.4, "centre_eV": -3.46, "lower_mark_eV": -4.5, "upper_mark_eV": -1.5}, "O 2p": {"electrons_per_atom": 5.0, "centre_eV": -2.34, "lower_mark_eV": -4.7, "upper_mark_eV": -0.7}}, "shares_within_0.3_eV_of_the_valence_band_top_percent": {"O 2p": 72, "Bi 6s": 17, "Bi 6p": 6, "Y 4d": 2, "the rest": 2}, "shares_within_0.3_eV_of_the_conduction_band_bottom_percent": {"Bi 6p": 68, "O 2p": 13, "Y 4d": 2, "Bi 6s": 1, "the rest": 16}, "shares_of_the_highest_filled_state_percent": {"O 2p": 76, "Bi 6s": 17, "Bi 6p": 5, "the rest": 2}, "shares_of_the_lowest_empty_state_percent": {"Bi 6p": 67, "O 2p": 15, "Y 4d": 1, "Bi 6s": 1, "the rest": 17}}, "ground_state": {"method": "r²SCAN", "program": "our DFT code", "energy_above_hull_meV_per_atom": 88, "magnetic_order": "none"}, "notes_on_the_results": {"notes": ["The remaining notes are on the crystal's structure and ground state.", "Without spin–orbit coupling, a wide gap in r²SCAN of an oxide of Bi is typically within about 10% of the measured edge of absorption."]}, "run_times": {"this_property": ["Our DFT code, r²SCAN single point with density of states (20 atoms, 4×4×4 k-mesh, 8×8×8 k-mesh for the density of states): 26 s on 16 vCPUs (AMD EPYC)."]}}